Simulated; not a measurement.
{"formula": "Cd7ZnTe8", "space_group": "F-43m", "property": "barrier to an ion's migration", "of": {"ion": "Zn", "charge": 2, "mechanism": "vacancy", "path": "the easiest"}, "method": {"name": "HSE06 in a supercell, on paths from nudged elastic bands in the learned potential PET-MAD", "program": "The DFT code, with UPET 0.3.1 and ASE 3.30 for the paths", "known_error": "In our tests on 21 barriers of charged defects in insulators, nearly all of them vacancies, HSE06 missed the measured one by 0.16 eV on average and was too low in 17, where r²SCAN missed by 0.13 eV."}, "notes": ["The barrier is the least energy, above the lowest form of one isolated vacancy, at which the hops that were found join into an endless path. The energy to make the vacancy, its binding to other defects, and zero-point motion are left out.", "The potential's own values and the size corrections come from structures that the learned potential PET-MAD relaxed and DFT didn't. The potential was trained on r²SCAN, and has no notion of charge.", "Each energy has its own size correction, for the strain between the defect and its periodic copies, which the potential finds in a cell of 256 atoms. By a sum over point charges, the charge's interaction with its copies makes the barrier too high by about 1.3 eV divided by the static permittivity, which wasn't calculated.", "HSE06 samples the supercell's whole zone with one special k-point.", "The search follows a limited number of forms and hops, and can miss a lower path.", "Fixed settings of the search for hops, unless a run says otherwise: BFGS relaxes the defect's forms to 0.015 eV/Å or for 150 steps, whichever comes first. A band starts with 5 to 9 images between its ends, and has springs of 1 eV/Å² and the improved tangent. FIRE moves it to 0.3 eV/Å or for 25 steps, and then, with its top image climbing and looser limits for the others, to 0.04 eV/Å or for 80 steps. A band that passes a resting place is split there. A top image that hasn't settled is then moved on its own, by BFGS. A hop is given up if its ends relax to other places, if over 0.12 eV/Å is left on its top image, or if an atom jumps over 2.2 Å between images. In a larger cell BFGS relaxes each form and saddle to 0.01 eV/Å or for 110 steps, with a saddle kept from moving along its band. Any band still running 120 minutes into the search is stopped, and so is any relaxation at 180 minutes.", "Fixed settings of DFT's correction of a hop: it takes up to 10 quasi-Newton steps, which start from the potential's force constants and move no atom over 0.2 Å. They end once the next is predicted to change the energy by under 0.02 eV, or 0.06 after the last that is allowed, and that change is added. A saddle whose first forces reach 0.15 eV/Å (rms) is also tested by a step off it, if any step is left. HSE06 takes its own such steps after the semilocal functional's, from that one's geometry and force constants wherever it has settled the cell.", "The values leave out spin–orbit coupling.", "The remaining notes are on the crystal's structure and ground state.", "Without spin–orbit coupling, a narrow gap in r²SCAN+rVV10 of a compound of Sb, Te, Hg or Tl can be too wide as well as too narrow.", "With spin–orbit coupling a gap in r²SCAN+rVV10 is usually too narrow, so it needn't be nearer the real one than the gap without."], "caution": "Some of these results are doubtful; see the notes after them.", "structure": {"cell": {"a": 12.924}, "sites": [["Cd", "4a", 0, 0, 0], ["Cd", "24g", 0.0015, 0.25, 0.25], ["Zn", "4b", 0.5, 0.5, 0.5], ["Te", "16e", 0.3804, 0.3804, 0.3804], ["Te", "16e", 0.8749, 0.8749, 0.8749]], "relaxed_in": "r²SCAN+rVV10", "starting_structure": "an ordered model of a disordered alloy, made by putting other elements into a structure from the Materials Project or the Crystallography Open Database and relaxing it with the learned potential PET-OMat"}, "values": {"barrier_by_its_own_sites_alone_eV": 2.03, "path_crosses_the_crystal": "in all three directions", "hops_calculated_in_DFT": [{"between": "two Zn sites", "length_Å": 9.14, "direction": "along ⟨110⟩", "saddle_above_the_lowest_form_eV": 2.03}], "neighbours_of_the_moving_ion": {"at_the_limiting_saddle": "3 Te at 2.63 to 2.77 Å and 1 Cd at 2.88 Å", "nearest_other_atom_there": "Te at 3.39 Å", "nearest_Te_there_had_they_not_moved": "2.53 to 3.11 Å", "nearest_Te_when_it_is_on_its_lattice_site": "4 at 2.68 Å"}, "size_correction_in_the_barrier_eV": -0.13, "by_the_learned_potential_alone": {"barrier_by_its_own_sites_alone_eV": 2.04, "energies_along_the_limiting_hop_without_size_correction_eV": [0.0, 1.05, 2.17, 1.93, 1.58, 1.88, 2.17, 1.79, 1.21, 0.31, 0.0], "limiting_hop_bows_by_Å": 1.2}}, "ground_state": {"method": "r²SCAN+rVV10", "program": "dft", "energy_above_hull_meV_per_atom": 7, "magnetic_order": "none"}, "notes_on_the_results": {"notes": ["Only hops between Zn's own sites were tried, and the limiting one is 9.14 Å long, while Cd has like sites 4.57 Å from them. A path by way of those is probably lower, so this needn't be Zn's real barrier. In three zinc-blende alloys, an ion's barrier by such long hops was 1.7 to 2.3 times that by short ones, at a composition where it had most of the sites.", "The supercell has 64 atoms and repeats every 12.9 Å, with the crystal's lattice held. The vacancy is made by removing Zn²⁺, against a uniform background charge, so no polaron goes with it. The lattice is r²SCAN+rVV10's, and HSE06's own could give another barrier. Nothing is added to HSE06 for the dispersion forces that the ground state's method has. The potential has no notion of charge, so its own energies may be those of another charge.", "For the vacancy, DFT's energy is that of a structure which the potential relaxed and DFT didn't, since DFT's forces on it were already small.", "In the potential, and before any correction for the cell's size, the limiting hop has a resting place on the way, 0.60 eV below the saddle.", "For comparison, r²SCAN+rVV10 by the DFT code puts the limiting saddle 1.88 eV above the same form of the vacancy, with the same correction for the cell's size, where HSE06 has 2.03. The semilocal functional's forces were already small for the vacancy, which it left as the potential had relaxed it.", "On the vacancy as the potential had relaxed it, HSE06 found forces of 0.06 eV/Å (rms), so small that the gain from relaxing was only estimated. On the saddle as r²SCAN+rVV10 had relaxed it, HSE06 found forces of 0.04 eV/Å (rms), so small that the gain from relaxing was only estimated.", "In the supercell the potential has 2.17 eV for the saddle that limits its own easiest path, and on the same structures, with no atom moved, a second potential, PET-OMat, has 1.89 eV.", "The remaining notes are on the crystal's structure and ground state.", "The ground state's band edges weren't searched for again with spin–orbit coupling, so its gap with that may be too wide."]}, "run_times": {"this_property": ["HSE06 single point (16 atoms, 2×2×2 k-mesh): 15 s on 16 vCPUs (AMD EPYC).", "HSE06 single point, 2 runs (63 atoms, 1 k-point, charged cell): 73 s to 1.9 min each on 32 vCPUs (AMD EPYC).", "r²SCAN+rVV10 single point (16 atoms, 2×2×2 k-mesh): 9 s on 4 vCPUs (AMD EPYC).", "r²SCAN+rVV10 single point, 3 runs (63 atoms, 1 k-point, charged cell): 18 to 22 s each on 16 vCPUs (AMD EPYC), summing to 61 s.", "The learned potential PET-MAD, relaxations and nudged elastic bands for a vacancy's hops (63 atoms, at least 1 path, minima and saddles relaxed again with 255 atoms): 8.6 min on 16 vCPUs (Intel Xeon).", "The learned potential PET-MAD, finite-difference Hessian to precondition DFT's steps, 2 runs (63 atoms): 32 to 34 s each on 4 vCPUs (Intel Xeon).", "Together these used 4.3 vCPU-hours."]}}